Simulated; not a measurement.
{"formula": "CaAmO(BO3)", "space_group": "Pnma", "property": "relaxed structure and formation energy", "method": {"name": "r²SCAN", "program": "dft", "known_error": "On compounds of Pa to Cm in our tests, with or without rVV10, it missed over 50 measured formation enthalpies by 0.07 to 0.08 eV per atom and 147 volumes by 2.2% on average."}, "notes": ["DFT took every step of the relaxation. No distortion of lower symmetry was looked for, except any that an order of spins or orbitals brings, so the crystal may be unstable against one.", "The values with spin–orbit coupling rest on a further run, with no atom moved and the spins started along c. All the others leave it out. With Pa to Cm we haven't tested the coupling's effect on the formation energy against measurement, and it can differ much between functionals and between programs.", "The hull is built from a list of measured and predicted phases of these elements, in the same method. Most of those were relaxed by a learned potential and then loosely by DFT, which in a few left the potential's cell as it was.", "In our tests the cohesive energies of Th to Cm missed by up to 1 eV per atom.", "The density takes Am's mass number as 243.", "A label such as O1 counts that element's sites, in the structure's order.", "Our list of phases has no other structure of this formula, so none was compared.", "Nearly all the compounds of Am from which the hull is built are copies of like elements' compounds, so a missing competing phase is likelier than usual.", "A partly filled 5f shell has several states in r²SCAN, and a calculation can end in one that is up to 0.1 eV per atom above the lowest, with another gap and another ranking of the magnetic orders. In our tests against measurement, r²SCAN bound trivalent americium too weakly, by about 0.8 eV for each Am atom, and tetravalent by 0.4. So it can make americium divalent where it really isn't.", "The moments on americium are the spins alone, without the orbital moment. In trivalent americium, the usual kind, the orbital moment cancels the spin, so americium may really have no moment.", "Americium has no stable isotope, so this crystal is radioactive.", "Its two gaps alone don't show whether spin–orbit coupling has inverted the bands.", "With spin–orbit coupling a gap in r²SCAN is usually too narrow, unless the bands are inverted, so it needn't be nearer the real one than the gap without.", "r²SCAN can choose the wrong magnetic order, or give one to a crystal that really has none."], "caution": "Some of these results are doubtful; see the notes after them.", "values": {"formation_energy_eV_per_atom": -3.127, "energy_above_hull_meV_per_atom": 10, "cohesive_energy_eV_per_atom": 6.26, "band_gap_eV": 0.39, "gap_is_direct": true, "least_direct_gap_eV": 0.39, "density_g_per_cm3": 6.19, "volume_Å3_per_atom": 13.72, "magnetic_order": "ferromagnetic", "kind_of_order_is_decided_in_this_method": false, "net_moment_μB_per_formula_unit": 6.0, "formation_energy_with_spin_orbit_eV_per_atom": -3.147, "band_gap_with_spin_orbit_eV": 0.25, "dimensions_of_bonding": 3, "is_polar": false, "nearest_neighbours_Å": {"B–O": 1.38, "Ca–O": 2.22, "Am–O": 2.27}, "neighbours": {"Ca": "6 O at 2.22 to 2.50 Å [CaO₆ octahedron, uneven bonds, angles 80 to 110°]", "Am": "7 O at 2.27 to 2.62 Å", "B": "3 O (1 at 1.38 and 2 at 1.39 Å)", "O1": "1 Ca at 2.22 Å and 3 Am (1 at 2.27 and 2 at 2.28 Å)", "O2 and O4": "1 B at 1.38 to 1.39 Å, 2 Ca at 2.39 to 2.50 Å and 1 Am at 2.45 to 2.62 Å", "O3": "1 B at 1.39 Å, 1 Ca at 2.37 Å and 2 Am at 2.53 Å"}, "shortest_distances_of_other_pairs_Å": {"Am–Am": 3.6, "Ca–Am": 3.67, "Ca–Ca": 3.69}, "lowest_mixture_of_other_formulas": [{"formula": "Ca3(BO3)2", "space_group": "R-3c", "share_of_atoms": 0.524, "formation_energy_eV_per_atom": -3.146, "structure_is_from": "the Materials Project"}, {"formula": "Am2O3", "space_group": "Ia-3", "share_of_atoms": 0.238, "formation_energy_eV_per_atom": -3.215}, {"formula": "AmBO3", "space_group": "Cmcm", "share_of_atoms": 0.238, "formation_energy_eV_per_atom": -3.038, "structure_is_by_analogy": true}], "energy_above_that_mixture_meV_per_atom": 10}, "structure": {"cell": {"a": 10.549, "b": 3.692, "c": 9.865}, "sites": [["Ca", "4c", 0.0795, 0.25, 0.1865], ["Am", "4c", 0.1262, 0.25, 0.5792], ["B", "4c", 0.1897, 0.25, 0.8695], ["O", "4c", -0.002, 0.25, 0.3943], ["O", "4c", 0.0624, 0.25, 0.8355], ["O", "4c", 0.2261, 0.25, 0.0044], ["O", "4c", 0.2791, 0.25, 0.7656]], "relaxed_in": "r²SCAN", "before_relaxation": {"source": "a guess, made by putting other elements into another crystal's structure, with its cell estimated from like compounds, by learned potentials and a fit to DFT's volumes", "space_group": "Pnma", "cell": {"a": 10.584, "b": 3.703, "c": 9.813}, "sites": [["Ca", "4c", 0.0807, 0.25, 0.1823], ["Am", "4c", 0.121, 0.25, 0.5855], ["B", "4c", 0.1929, 0.25, 0.8699], ["O", "4c", 0.0007, 0.25, 0.3882], ["O", "4c", 0.0653, 0.25, 0.8391], ["O", "4c", 0.2321, 0.25, 0.0039], ["O", "4c", 0.279, 0.25, 0.7632]]}}, "notes_on_the_results": {"notes": ["Through its 6 O, Ca shares edges with 2 Ca and 4 Am, and corners with 1 Am and 5 B. Through its 7 O, Am shares edges with 4 Ca, 4 Am and 1 B, and corners with 1 Ca and 2 B. Through its 3 O, B shares an edge with 1 Am, and corners with 5 Ca and 2 Am.", "The formation energy is relative to fcc Ca, distorted double hcp Am (antiferromagnetic in r²SCAN, unlike the real metal), α-rhombohedral B and O₂ molecules.", "The relaxed crystal is itself among the listed phases, one built by analogy with a form of CaYBO₄.", "The magnetic order is undecided, since the lowest states are too close to rank with confidence.", "The band gap is direct, at Γ. Both edges of the gap belong to the majority spin. r²SCAN puts the filled 5f levels of americium too high and the empty ones too low, so the real gap may be much wider than r²SCAN's, as it was by 1.5 to 2 eV in our tests of three dioxides."]}, "run_times": {"relaxation_and_ground_state": ["r²SCAN single point (28 atoms, 24 k-points, spin-polarised): 77 s on 4 vCPUs (Intel Xeon).", "r²SCAN single point, 17 runs (spin-polarised): from 24 s (28 atoms, 60 k-points, light settings) to 3.4 min (112 atoms, 16 k-points, light settings) on 16 vCPUs (Intel Xeon), summing to 16 min.", "r²SCAN relaxation (28 atoms, 60 k-points, spin-polarised, 8 steps): 5.5 min on 16 vCPUs (Intel Xeon).", "r²SCAN single point with band energies, 3 runs (28 atoms, spin-polarised): from 52 s (32 k-points, bands at 13 k-points) to 99 s (96 k-points, bands at 92 k-points) on 16 vCPUs (Intel Xeon), summing to 3.4 min.", "r²SCAN+SOC single point with band energies, 2 runs (28 atoms, 32 k-points): 4.7 min (bands at 13 k-points) and 22 min (with a search for the band edges over many further k-points) on 16 vCPUs (Intel Xeon).", "Together these used 14 vCPU-hours."]}}